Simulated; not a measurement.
{"formula": "KPt2S3", "space_group": "R-3m", "property": "relaxed structure and formation energy", "method": {"name": "r²SCAN", "program": "our DFT code", "known_error": "On compounds other than oxides and halides in our tests, it missed measured formation enthalpies by 0.06 eV per atom and volumes by 1.6% on average. Its competing phases and elements may have used any of our builds. Put on one zero, their energies agreed within 0.13 meV per atom in nine of ten, but about one magnetic run in fifty ended in another state."}, "notes": ["A learned potential took the relaxation's first steps, and DFT finished it. No distortion of lower symmetry was looked for, except any that an order of spins or orbitals brings, so the crystal may be unstable against one.", "The values with spin–orbit coupling rest on a further run, with no atom moved. All the others leave it out. In our tests on six compounds, our DFT code and VASP differed by 0.01 eV per atom on average in the coupling's effect on the formation energy.", "The hull is built from a list of measured and predicted phases of these elements, in the same method. Most of those were relaxed by a learned potential and then loosely by DFT, which in a few left the potential's cell as it was.", "In our tests the cohesive energies of 22 transition metals missed by 0.4 eV per atom on average, and a compound carries its elements' errors in proportion.", "A label such as Pt1 counts that element's sites, in the structure's order.", "The formation energy is relative to bcc K, fcc Pt and orthorhombic S₈.", "Our list of phases has no other structure of this formula, so none was compared.", "The gap in r²SCAN is typically 20 to 30% too narrow, by our tests."], "structure": {"cell": {"a": 7.087, "c": 19.208}, "sites": [["K", "6c", 0, 0, 0.194], ["Pt", "3a", 0, 0, 0], ["Pt", "9e", 0.5, 0, 0], ["S", "18h", 0.1704, 0.8296, 0.0613]], "relaxed_in": "r²SCAN", "before_relaxation": {"source": "a measured one from the Crystallography Open Database", "space_group": "R-3m", "cell": {"a": 7.01, "c": 19.14}, "sites": [["K", "6c", 0, 0, 0.2], ["Pt", "3a", 0, 0, 0], ["Pt", "9e", 0.5, 0, 0], ["S", "18h", 0.1666, 0.8334, 0.0623]]}}, "values": {"formation_energy_eV_per_atom": -0.811, "energy_above_hull_meV_per_atom": 0, "cohesive_energy_eV_per_atom": 4.32, "band_gap_eV": 1.42, "gap_is_direct": true, "least_direct_gap_eV": 1.42, "density_g_per_cm3": 6.27, "volume_Å3_per_atom": 23.21, "magnetic_order": "none", "formation_energy_with_spin_orbit_eV_per_atom": -0.797, "band_gap_with_spin_orbit_eV": 1.32, "least_direct_gap_with_spin_orbit_eV": 1.32, "dimensions_of_bonding": 3, "is_polar": false, "nearest_neighbours_Å": {"Pt–S": 2.34, "K–S": 3.3}, "neighbours": {"K": "9 S (3 at 3.30 and 6 at 3.85 Å) and 4 Pt (3 at 3.37 and 1 at 3.73 Å) [3 more S at 4.34 Å]", "Pt1": "6 S at 2.40 Å [PtS₆ octahedron, angles 82 to 98°]", "Pt2": "4 S at 2.34 Å [PtS₄ square, angles 85 to 95°]", "S": "3 Pt (2 at 2.34 and 1 at 2.40 Å) and 3 K (1 at 3.30 and 2 at 3.85 Å)"}, "shortest_distances_of_other_pairs_Å": {"Pt–Pt": 3.54}, "lowest_mixture_of_other_formulas": [{"formula": "K2Pt5S6", "space_group": "P2_1/c", "share_of_atoms": 0.542, "formation_energy_eV_per_atom": -0.768, "structure_is_by_analogy": true}, {"formula": "PtS2", "space_group": "P-3m1", "share_of_atoms": 0.25, "formation_energy_eV_per_atom": -0.45, "structure_is_from": "the Materials Project"}, {"formula": "K2PtS2", "space_group": "Immm", "share_of_atoms": 0.208, "formation_energy_eV_per_atom": -1.122, "structure_is_from": "the Materials Project"}], "energy_above_that_mixture_meV_per_atom": -49}, "measured": ["Measured at an unlisted temperature: a = 7.010 Å and c = 19.140 Å (Rüdorff et al., Zeitschrift für anorganische und allgemeine Chemie 357, 264, 1968; COD 1537267). The relaxed volume is 2.6% larger. In the measured cell, the relaxed fractional coordinates put every atom within 0.12 Å of its measured place.", "Measured on K2Pt4S6 (phase not stated): density 6.44 g/cm³ (288 K).", "Measured: volume 22.63 Å³/atom (diffraction)."], "notes_on_the_results": {"notes": ["Through its 6 S, Pt1 shares edges with 6 Pt. Through its 4 S, Pt2 shares edges with 2 Pt, and corners with 4 Pt (Pt–S–Pt 98°). That count leaves out K.", "The relaxed crystal is itself among the listed phases, one from the Materials Project, and the Materials Project or the COD lists a sample in its space group.", "No moments survive from a start with parallel spins.", "The band gap is direct, at the zone-boundary point k = (0, 0.5, 1). Here k is in the reciprocal axes of the conventional cell."]}, "run_times": {"relaxation_and_ground_state": ["Our DFT code, r²SCAN single point, 3 runs (12 atoms): from 9 s (25 k-points) to 14 s (50 k-points, spin-polarised) on 4 vCPUs (AMD EPYC), summing to 35 s.", "Our DFT code, r²SCAN relaxation (12 atoms, 50 k-points, 4 steps): 12 s on 4 vCPUs (AMD EPYC).", "Our DFT code, r²SCAN single point with band energies, 2 runs (12 atoms, 50 k-points): 8 s (bands at 6 k-points) and 15 s (bands at 34 k-points) on 4 vCPUs (AMD EPYC).", "Our DFT code, r²SCAN+SOC single point with band energies (12 atoms, 25 k-points, bands at 9 k-points): 8 s on 16 vCPUs (AMD EPYC).", "Together these used 6.8 vCPU-minutes."]}}